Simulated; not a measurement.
{"formula": "LiAsF6·3H2O", "space_group": "P6_3mc", "property": "Raman spectrum", "method": {"name": "harmonic modes at Γ, from force constants by displacements in r²SCAN+rVV10, and Born charges and Raman tensors by perturbation theory in r²SCAN, with Placzek's formula for a powder's areas at 532 nm and 300 K, off resonance", "program": "The DFT code, with our own scripts for the modes, their symmetries and their areas", "known_error": "In our tests on 40 insulators, half of 110 measured Raman lines were met within 1.4%, and nine in ten within 7%; the line of largest area was the one that is measured strongest in 8 of 10 crystals (whose spectra we took from memory), and no efficiency was set against a measured one."}, "notes": ["Strongest means of largest area. Widths aren't calculated, and a narrow line may stand taller.", "Only a few kinds of bond are examined in naming a mode's motion, so it may also stretch others.", "Polar modes are given at their transverse frequencies, with only the Raman area that is scattered within about 15 cm⁻¹ of those. Their longitudinal and oblique waves scatter at other frequencies, and are left out of the lines, the total and the shares.", "The remaining notes are on the crystal's structure and ground state.", "The gap in r²SCAN+rVV10 is typically 20 to 30% too narrow, by our tests."], "caution": "Some of these results are doubtful; see the notes after them.", "structure": {"cell": {"a": 8.269, "c": 5.285}, "sites": [["Li", "2a", 0, 0, -0.0043], ["H", "12d", 0.0597, 0.3049, 0.2399], ["As", "2b", "1/3", "2/3", 0.8844], ["O", "6c", 0.1115, 0.8885, 0.2461], ["F", "6c", 0.2338, 0.7662, 0.6971], ["F", "6c", 0.4328, 0.5672, 0.076]], "relaxed_in": "r²SCAN+rVV10", "starting_structure": "a calculated one from the Materials Project"}, "values": {"lines_allowed_by_symmetry": 43, "strongest_line_cm-1": 3750, "strongest_line_percent_of_area": 29, "strongest_line_efficiency_1e-9_per_cm_per_sr": 39, "total_efficiency_1e-9_per_cm_per_sr": 140, "lines": [{"frequency_cm-1": 43, "symmetry": "E2", "area_percent_of_strongest": null, "kinetic_energy_and_motion": "F 93%; turns AsF₆ groups"}, {"frequency_cm-1": 71, "symmetry": "E1", "area_percent_of_strongest": "<1", "kinetic_energy_and_motion": "F 98%; turns AsF₆ groups"}, {"frequency_cm-1": 82, "symmetry": "A1", "area_percent_of_strongest": 6, "kinetic_energy_and_motion": "O 59%, F 15%; shifts H₂O groups"}, {"frequency_cm-1": 83, "symmetry": "E2", "area_percent_of_strongest": "<1", "kinetic_energy_and_motion": "F 57%, As 41%; shifts AsF₆ groups"}, {"frequency_cm-1": 131, "symmetry": "E1", "area_percent_of_strongest": "<1", "kinetic_energy_and_motion": "O 55%; shifts H₂O groups"}, {"frequency_cm-1": 161, "symmetry": "E2", "area_percent_of_strongest": 8, "kinetic_energy_and_motion": "O 57%, H 34%; shifts H₂O groups"}, {"frequency_cm-1": 165, "symmetry": "E1", "area_percent_of_strongest": "<1", "kinetic_energy_and_motion": "O 62%, H 31%; shifts H₂O groups"}, {"frequency_cm-1": 170, "symmetry": "E1", "area_percent_of_strongest": 5, "kinetic_energy_and_motion": "O 68%, H 22%; shifts H₂O groups"}, {"frequency_cm-1": 188, "symmetry": "E2", "area_percent_of_strongest": "<1", "kinetic_energy_and_motion": "O 76%; shifts H₂O groups"}, {"frequency_cm-1": 222, "symmetry": "E2", "area_percent_of_strongest": "<1", "kinetic_energy_and_motion": "F 49%, O 40%"}, {"frequency_cm-1": 238, "symmetry": "E1", "area_percent_of_strongest": "<1", "kinetic_energy_and_motion": "F 98%; bends AsF₆ groups"}, {"frequency_cm-1": 250, "symmetry": "E2", "area_percent_of_strongest": "<1", "kinetic_energy_and_motion": "F 52%, O 40%"}, {"frequency_cm-1": 296, "symmetry": "E2", "area_percent_of_strongest": "<1", "kinetic_energy_and_motion": "Li 66%, O 17%, H 16%"}, {"frequency_cm-1": 315, "symmetry": "A1", "area_percent_of_strongest": 1, "kinetic_energy_and_motion": "O 86%; shifts H₂O groups"}, {"frequency_cm-1": 323, "symmetry": "E1", "area_percent_of_strongest": "<1", "kinetic_energy_and_motion": "O 46%, H 25%"}, {"frequency_cm-1": 338, "symmetry": "A1", "area_percent_of_strongest": "<1", "kinetic_energy_and_motion": "Li 84%"}, {"frequency_cm-1": 353, "symmetry": "A1", "area_percent_of_strongest": 9, "kinetic_energy_and_motion": "F 97%; bends AsF₆ groups"}, {"frequency_cm-1": 365, "symmetry": "E2", "area_percent_of_strongest": 22, "kinetic_energy_and_motion": "F 93%; bends AsF₆ groups"}, {"frequency_cm-1": 368, "symmetry": "A1", "area_percent_of_strongest": 1, "kinetic_energy_and_motion": "F 61%, As 28%; bends AsF₆ groups"}, {"frequency_cm-1": 368, "symmetry": "E1", "area_percent_of_strongest": 10, "kinetic_energy_and_motion": "F 89%; bends AsF₆ groups"}, {"frequency_cm-1": 378, "symmetry": "E1", "area_percent_of_strongest": 2, "kinetic_energy_and_motion": "F 53%, As 26%; bends AsF₆ groups"}, {"frequency_cm-1": 388, "symmetry": "E2", "area_percent_of_strongest": "<1", "kinetic_energy_and_motion": "H 70%; turns H₂O groups"}, {"frequency_cm-1": 394, "symmetry": "E2", "area_percent_of_strongest": "<1", "kinetic_energy_and_motion": "F 63%, As 24%; bends AsF₆ groups"}, {"frequency_cm-1": 397, "symmetry": "E1", "area_percent_of_strongest": 6, "kinetic_energy_and_motion": "H 83%; turns H₂O groups"}, {"frequency_cm-1": 416, "symmetry": "E2", "area_percent_of_strongest": "<1", "kinetic_energy_and_motion": "H 60%, O 19%; turns H₂O groups"}, {"frequency_cm-1": 428, "symmetry": "A1", "area_percent_of_strongest": "<1", "kinetic_energy_and_motion": "H 78%; turns H₂O groups"}, {"frequency_cm-1": 533, "symmetry": "E1", "area_percent_of_strongest": 3, "kinetic_energy_and_motion": "F 34%, Li 31%, H 24%"}, {"frequency_cm-1": 555, "symmetry": "E1", "area_percent_of_strongest": 5, "kinetic_energy_and_motion": "F 72%; stretches As–F antisymmetrically"}, {"frequency_cm-1": 573, "symmetry": "E2", "area_percent_of_strongest": 5, "kinetic_energy_and_motion": "F 88%; stretches As–F antisymmetrically"}, {"frequency_cm-1": 654, "symmetry": "E2", "area_percent_of_strongest": 2, "kinetic_energy_and_motion": "H 80%; turns H₂O groups"}, {"frequency_cm-1": 655, "symmetry": "E1", "area_percent_of_strongest": 6, "kinetic_energy_and_motion": "H 80%, F 16%; turns H₂O groups"}, {"frequency_cm-1": 655, "symmetry": "A1", "area_percent_of_strongest": 68, "kinetic_energy_and_motion": "F 86%; stretches As–F"}, {"frequency_cm-1": 676, "symmetry": "A1", "area_percent_of_strongest": 43, "kinetic_energy_and_motion": "F 85%; stretches As–F"}, {"frequency_cm-1": 695, "symmetry": "E2", "area_percent_of_strongest": 2, "kinetic_energy_and_motion": "F 65%, As 29%; stretches As–F antisymmetrically"}, {"frequency_cm-1": 705, "symmetry": "E1", "area_percent_of_strongest": "<1", "kinetic_energy_and_motion": "F 56%, As 27%; stretches As–F antisymmetrically"}, {"frequency_cm-1": 1603, "symmetry": "E1", "area_percent_of_strongest": 1, "kinetic_energy_and_motion": "H 92%; bends H₂O groups"}, {"frequency_cm-1": 1614, "symmetry": "E2", "area_percent_of_strongest": 16, "kinetic_energy_and_motion": "H 92%; bends H₂O groups"}, {"frequency_cm-1": 1632, "symmetry": "A1", "area_percent_of_strongest": "<1", "kinetic_energy_and_motion": "H 93%; bends H₂O groups"}, {"frequency_cm-1": 3727, "symmetry": "E2", "area_percent_of_strongest": 2, "kinetic_energy_and_motion": "H 96%; stretches O–H symmetrically"}, {"frequency_cm-1": 3732, "symmetry": "E1", "area_percent_of_strongest": 1, "kinetic_energy_and_motion": "H 96%; stretches O–H symmetrically"}, {"frequency_cm-1": 3750, "symmetry": "A1", "area_percent_of_strongest": 100, "kinetic_energy_and_motion": "H 96%; stretches O–H symmetrically"}, {"frequency_cm-1": 3797, "symmetry": "E1", "area_percent_of_strongest": "<1", "kinetic_energy_and_motion": "H 93%; stretches O–H antisymmetrically"}, {"frequency_cm-1": 3804, "symmetry": "E2", "area_percent_of_strongest": 14, "kinetic_energy_and_motion": "H 93%; stretches O–H antisymmetrically"}], "optical_modes_by_where_symmetry_allows_them": {"Raman": "17E2", "Raman and infrared": "10A1 + 16E1", "neither Raman nor infrared": "6A2 + 11B1 + 6B2"}, "mean_electronic_permittivity": 2.01}, "ground_state": {"method": "r²SCAN+rVV10", "program": "dft", "energy_above_hull_meV_per_atom": 0, "magnetic_order": "none"}, "notes_on_the_results": {"notes": ["Its lines under 50 cm⁻¹ aren't counted among the strongest, in the shares or in the efficiencies. They lie close to the laser's own line, and their areas go nearly as the inverse square of an unsure frequency. As calculated, and in percent of the strongest line above 50 cm⁻¹, the area is under 1 at 43 cm⁻¹.", "The line at 655 cm⁻¹ is 68% as strong as the strongest, so the calculation's error could make them change places.", "In the vibration at 3750 cm⁻¹, with the largest move of an atom taken as 0.1 Å, the first-order changes of length include +0.10 Å for O–H (0.97 Å long).", "For the three strongest lines above 50 cm⁻¹, the sites with at least 15% of the kinetic energy are: H (96%) in the A1 line at 3750 cm⁻¹; F2 (85%) in the A1 line at 655 cm⁻¹; F1 (84%) in the A1 line at 676 cm⁻¹. An element's sites are numbered in the structure's order.", "A separate calculation of its harmonic spectrum, by frozen waves, found no imaginary mode at its own wavevectors."]}, "run_times": {"this_property": ["r²SCAN+rVV10 finite-difference Γ-point phonons with their ground state (34 atoms, 45 k-points): 1.9 min on 16 vCPUs (AMD EPYC).", "r²SCAN DFPT permittivity and Born charges with their ground state (34 atoms, 45 k-points, further k-points of its own for the field's response): 27 s on 16 vCPUs (AMD EPYC).", "r²SCAN DFPT Raman tensors and χ⁽²⁾ with their ground state (34 atoms, 12 k-points, 36-point k-mesh for the density and further k-points of its own for the field's response): 2.1 min on 16 vCPUs (Intel Xeon).", "Together these used 72 vCPU-minutes."]}}